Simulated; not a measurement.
{"material": "Ti(0001) on MgO(001) (rock salt structure)", "family": "metal films on oxides and halides", "design": {"metal": "Ti(0001)", "substrate": "MgO(001)"}, "interface": "Ti(0001) on MgO(001) (rock salt structure)", "metal_structure": "hcp", "model": "A clean film on a clean face, at 0 K. It is strained to a common cell with at least six of its atoms to a layer, and never to a smaller one or a multiple of that, even where the two lattices match, so it usually meets the face at many different sites. The work of adhesion is the work to part them, or twice the metal's surface energy if that is less. The contact angle follows from it by the Young–Dupré equation.", "method": "r²SCAN+rVV10 with PAW at 450 eV, in the DFT code. The learned potential PET-MAD searched for the face's reconstruction and the film's placing, and DFT relaxed the lowest that it found, with the ceramic's lower half held and the film's outer layers rigid. There is no dipole correction. Each material's crystal and surface energy, and an insulator's band edges, were calculated once beforehand, and aren't among this design's timed runs.", "check_against_measurements": {"summary": "The work of adhesion was compared with published wetting, mostly read at second hand (Harding 1970, Ogino 1973, Li 1992, Gladkikh 2015, and others). Nearly all is of liquid drops, whose works were divided by 0.78, the median ratio of the liquids' measured tensions to the calculated surface energies. On 46 pairs, changes were 0.73 J/m² off, against 0.84 for predicting none, but changes of substrate alone were no better than predicting none, and Fe, Co and Ni on silica came out about 1 J/m² too low. So the least change is supported only for a change of metal. A single contact angle, fitted to all pairs, does better, at 0.60. Pairs that reacted in the laboratory were left out, though some are allowed here, such as Ti on MgO. The angle was not scored, and the height and the barrier are unchecked. Three pairs that were found later, on Y₂O₃ and BaTiO₃, were missed by 0.4 to 0.6 J/m², and leave those figures nearly as they are. Only 16 of the listed crystals were compared, so the rest are unchecked, as are films of Sb, Bi and compounds.", "properties": {"work of adhesion": {"bar": "missed, with an error in a change of 0.73 J/m² where at most 0.45 was allowed, and 73% of signs right where 80% were needed", "least_change_taken_as_resolved": "0.8 J/m²"}}, "failed": {"a work of adhesion's change between two substrates": "an error in a change of 0.68 J/m², against a bar of 0.45 and 0.60 for predicting no change"}}, "caution": "Some of these results are doubtful; see the notes after them.", "work_of_adhesion_J_per_m2": 1.31, "work_to_part_J_per_m2": 1.31, "work_to_part_before_sides_relax_J_per_m2": 2.44, "work_to_part_by_PET_MAD_J_per_m2": 1.19, "contact_angle_degrees": 117, "metal_surface_energy_J_per_m2": 2.4, "ceramic_surface_energy_mean_of_both_faces_J_per_m2": 1.26, "first_layer_above_highest_ceramic_atom_angstrom": 2.18, "first_layer_to_nearest_ceramic_atom": {"Ti–O": {"least_angstrom": 2.16, "mean_angstrom": 2.45}, "Ti–Mg": {"least_angstrom": 2.76, "mean_angstrom": 2.93}}, "area_angstrom2": 88.0, "film_principal_strains": [0.0476, -0.0572], "angle_as_laid_between_film_shortest_in_plane_bond_and_face_shortest_repeat_degrees": 14.0, "k_mesh": [3, 3, 1], "electron_barrier_with_HSE06_edges_eV": 1.96, "ceramic_HSE06_gap_on_its_mesh_eV": 6.61, "barrier_range_over_the_middle_atoms_eV": 0.25, "barrier_definition": "The bulk's HSE06 conduction edge, lined up on the electrostatic potential at the slab's middle atoms, less the slab's r²SCAN+rVV10 Fermi level. The range is the span of those atoms' line-ups. That span is between single sites of a thin, relaxed slab, and isn't the mean's error. In 101 test designs the innermost atoms alone moved the mean by at most about 0.25 eV.", "bulk_HSE06_and_r2SCAN_edges_seconds_on_16_CPUs": 3, "structure_relaxed_by_PET_MAD": {"cell_angstrom": [[-5.933, 5.933, 0.0], [-8.899, -5.933, 0.0], [0.0, 0.0, 26.771]], "elements": ["O", "O", "O", "O", "O", "O", "O", "O", "O", "O", "Mg", "Mg", "Mg", "Mg", "Mg", "Mg", "Mg", "Mg", "Mg", "Mg", "O", "O", "O", "O", "O", "O", "O", "O", "O", "O", "Mg", "Mg", "Mg", "Mg", "Mg", "Mg", "Mg", "Mg", "Mg", "Mg", "O", "O", "O", "O", "O", "O", "O", "O", "O", "O", "Mg", "Mg", "Mg", "Mg", "Mg", "Mg", "Mg", "Mg", "Mg", "Mg", "O", "O", "O", "O", "O", "O", "O", "O", "O", "O", "Mg", "Mg", "Mg", "Mg", "Mg", "Mg", "Mg", "Mg", "Mg", "Mg", "Ti", "Ti", "Ti", "Ti", "Ti", "Ti", "Ti", "Ti", "Ti", "Ti", "Ti", "Ti", "Ti", "Ti", "Ti", "Ti", "Ti", "Ti", "Ti", "Ti", "Ti", "Ti", "Ti", "Ti", "Ti", "Ti", "Ti", "Ti", "Ti", "Ti", "Ti", "Ti", "Ti", "Ti", "Ti", "Ti", "Ti", "Ti", "Ti", "Ti", "Ti", "Ti", "Ti", "Ti", "Ti", "Ti", "Ti", "Ti"], "positions_angstrom": [[-10.383, 1.483, 5.5], [-7.416, -1.483, 5.5], [-7.416, 1.483, 5.5], [-7.416, 4.45, 5.5], [-4.45, -1.483, 5.5], [-4.45, 1.483, 5.5], [-4.45, 4.45, 5.5], [-1.483, 1.483, 5.5], [-10.383, -1.483, 5.5], [-7.416, -4.45, 5.5], [-11.866, -0.0, 5.54], [-8.899, -2.967, 5.54], [-8.899, -0.0, 5.54], [-8.899, 2.966, 5.54], [-5.933, -2.967, 5.54], [-5.933, -0.0, 5.54], [-5.933, 2.966, 5.54], [-2.966, -0.0, 5.54], [-2.966, 2.966, 5.54], [-5.933, 5.933, 5.54], [-11.866, 0.0, 7.622], [-8.899, -2.966, 7.622], [-8.899, -0.0, 7.622], [-8.899, 2.966, 7.622], [-5.933, -2.966, 7.622], [-5.933, 0.0, 7.622], [-5.933, 2.966, 7.622], [-2.966, 0.0, 7.622], [-2.966, 2.966, 7.622], [0.0, 0.0, 7.622], [-10.383, 1.483, 7.622], [-7.416, -1.483, 7.622], [-7.416, 1.483, 7.622], [-7.416, 4.45, 7.622], [-4.45, -1.483, 7.622], [-4.45, 1.483, 7.622], [-4.45, 4.45, 7.622], [-1.483, 1.483, 7.622], [-10.383, -1.483, 7.622], [-7.416, -4.45, 7.622], [-10.392, 1.484, 9.78], [-7.418, -1.478, 9.74], [-7.416, 1.489, 9.735], [-7.414, 4.445, 9.724], [-4.452, -1.486, 9.733], [-4.446, 1.483, 9.715], [-4.448, 4.446, 9.739], [-1.472, 1.479, 9.726], [-10.373, -1.486, 9.743], [-7.408, -4.45, 9.782], [-11.865, 0.002, 9.747], [-8.888, -2.975, 9.723], [-8.911, 0.013, 9.725], [-8.911, 2.957, 9.721], [-5.937, -2.976, 9.738], [-5.932, 0.006, 9.703], [-5.929, 2.97, 9.698], [-2.96, -0.004, 9.694], [-2.959, 2.966, 9.707], [0.016, 0.003, 9.721], [-11.855, -0.078, 11.884], [-8.914, -2.963, 11.868], [-8.873, 0.015, 11.86], [-8.89, 2.981, 11.844], [-5.947, -2.896, 11.89], [-5.905, 0.045, 11.812], [-5.913, 2.978, 11.83], [-2.958, -0.016, 11.796], [-2.954, 2.914, 11.804], [-0.02, -0.012, 11.84], [-10.397, 1.473, 11.991], [-7.432, -1.437, 11.815], [-7.405, 1.507, 11.842], [-7.41, 4.445, 11.803], [-4.432, -1.466, 11.823], [-4.427, 1.485, 11.8], [-4.442, 4.427, 11.857], [-1.476, 1.47, 11.819], [-10.381, -1.506, 11.844], [-7.41, -4.482, 11.997], [-20.659, 0.192, 13.995], [-17.837, 2.731, 14.055], [-14.948, 3.084, 14.043], [-20.892, -2.522, 13.988], [-17.824, -0.045, 13.972], [-15.074, -0.157, 14.044], [-13.366, 1.303, 15.058], [-19.461, -4.315, 15.035], [-17.628, -2.86, 14.038], [-14.776, -2.977, 13.967], [-17.756, 5.416, 14.152], [-23.516, 0.005, 14.057], [-21.494, -0.308, 16.633], [-18.778, 0.844, 16.389], [-16.007, 1.553, 16.306], [-13.168, 2.968, 16.663], [-19.32, -1.958, 16.374], [-16.712, -1.26, 16.371], [-14.139, -0.531, 16.726], [-11.462, 0.532, 16.949], [-17.397, -4.225, 16.561], [-20.725, 2.637, 16.709], [-17.99, 3.601, 16.626], [-15.44, 4.721, 16.455], [-20.527, 0.983, 18.958], [-17.808, 1.972, 18.958], [-15.089, 2.961, 18.958], [-21.269, -1.983, 18.958], [-18.55, -0.994, 18.958], [-15.83, -0.005, 18.958], [-13.111, 0.983, 18.958], [-19.291, -3.961, 18.958], [-16.572, -2.972, 18.958], [-13.853, -1.983, 18.958], [-17.066, 4.939, 18.958], [-23.246, -0.005, 18.958], [-21.681, -0.335, 21.271], [-18.962, 0.654, 21.271], [-16.242, 1.643, 21.271], [-13.523, 2.632, 21.271], [-19.703, -2.313, 21.271], [-16.984, -1.324, 21.271], [-14.265, -0.335, 21.271], [-11.545, 0.654, 21.271], [-17.726, -4.29, 21.271], [-20.939, 2.632, 21.271], [-18.22, 3.62, 21.271], [-15.501, 4.609, 21.271]]}, "structure_relaxed_by_DFT": {"cell_angstrom": [[-5.933, 5.933, 0.0], [-8.899, -5.933, 0.0], [0.0, 0.0, 26.771]], "elements": ["O", "O", "O", "O", "O", "O", "O", "O", "O", "O", "Mg", "Mg", "Mg", "Mg", "Mg", "Mg", "Mg", "Mg", "Mg", "Mg", "O", "O", "O", "O", "O", "O", "O", "O", "O", "O", "Mg", "Mg", "Mg", "Mg", "Mg", "Mg", "Mg", "Mg", "Mg", "Mg", "O", "O", "O", "O", "O", "O", "O", "O", "O", "O", "Mg", "Mg", "Mg", "Mg", "Mg", "Mg", "Mg", "Mg", "Mg", "Mg", "O", "O", "O", "O", "O", "O", "O", "O", "O", "O", "Mg", "Mg", "Mg", "Mg", "Mg", "Mg", "Mg", "Mg", "Mg", "Mg", "Ti", "Ti", "Ti", "Ti", "Ti", "Ti", "Ti", "Ti", "Ti", "Ti", "Ti", "Ti", "Ti", "Ti", "Ti", "Ti", "Ti", "Ti", "Ti", "Ti", "Ti", "Ti", "Ti", "Ti", "Ti", "Ti", "Ti", "Ti", "Ti", "Ti", "Ti", "Ti", "Ti", "Ti", "Ti", "Ti", "Ti", "Ti", "Ti", "Ti", "Ti", "Ti", "Ti", "Ti", "Ti", "Ti", "Ti", "Ti"], "positions_angstrom": [[-10.383, 1.483, 5.5], [-7.416, -1.483, 5.5], [-7.416, 1.483, 5.5], [-7.416, 4.45, 5.5], [-4.45, -1.483, 5.5], [-4.45, 1.483, 5.5], [-4.45, 4.45, 5.5], [-1.483, 1.483, 5.5], [-10.383, -1.483, 5.5], [-7.416, -4.45, 5.5], [-11.866, -0.0, 5.54], [-8.899, -2.967, 5.54], [-8.899, -0.0, 5.54], [-8.899, 2.966, 5.54], [-5.933, -2.967, 5.54], [-5.933, -0.0, 5.54], [-5.933, 2.966, 5.54], [-2.966, -0.0, 5.54], [-2.966, 2.966, 5.54], [-5.933, 5.933, 5.54], [-11.866, 0.0, 7.622], [-8.899, -2.966, 7.622], [-8.899, 0.0, 7.622], [-8.899, 2.966, 7.622], [-5.933, -2.966, 7.622], [-5.933, 0.0, 7.622], [-5.933, 2.966, 7.622], [-2.966, 0.0, 7.622], [-2.966, 2.966, 7.622], [0.0, 0.0, 7.622], [-10.383, 1.483, 7.622], [-7.416, -1.483, 7.622], [-7.416, 1.483, 7.622], [-7.416, 4.45, 7.622], [-4.45, -1.483, 7.622], [-4.45, 1.483, 7.622], [-4.45, 4.45, 7.622], [-1.483, 1.483, 7.622], [-10.383, -1.483, 7.622], [-7.416, -4.45, 7.622], [-10.394, 1.488, 9.762], [-7.423, -1.476, 9.721], [-7.419, 1.487, 9.718], [-7.413, 4.446, 9.714], [-4.45, -1.48, 9.722], [-4.443, 1.48, 9.706], [-4.446, 4.443, 9.725], [-1.473, 1.476, 9.724], [-10.377, -1.488, 9.726], [-7.411, -4.449, 9.768], [-11.868, 0.009, 9.74], [-8.89, -2.982, 9.722], [-8.918, 0.018, 9.713], [-8.914, 2.96, 9.717], [-5.936, -2.975, 9.736], [-5.93, 0.004, 9.697], [-5.93, 2.968, 9.694], [-2.956, -0.004, 9.697], [-2.957, 2.958, 9.701], [0.014, 0.005, 9.721], [-11.863, -0.079, 11.849], [-8.931, -2.96, 11.853], [-8.884, 0.015, 11.832], [-8.888, 2.995, 11.828], [-5.947, -2.87, 11.86], [-5.911, 0.04, 11.802], [-5.917, 2.961, 11.794], [-2.955, -0.017, 11.809], [-2.95, 2.9, 11.81], [-0.026, -0.03, 11.838], [-10.416, 1.496, 11.98], [-7.438, -1.437, 11.759], [-7.412, 1.512, 11.788], [-7.418, 4.441, 11.781], [-4.429, -1.464, 11.799], [-4.427, 1.464, 11.771], [-4.452, 4.422, 11.804], [-1.464, 1.452, 11.823], [-10.384, -1.498, 11.786], [-7.404, -4.47, 11.989], [-20.743, 0.243, 13.992], [-17.861, 2.772, 13.994], [-14.94, 3.147, 14.034], [-20.957, -2.419, 13.976], [-17.844, -0.058, 14.092], [-14.959, -0.252, 14.028], [-13.277, 1.317, 14.933], [-19.507, -4.296, 14.959], [-17.575, -2.93, 14.036], [-14.76, -3.022, 13.95], [-17.748, 5.38, 14.077], [-23.557, 0.037, 13.985], [-21.541, -0.358, 16.564], [-18.766, 0.878, 16.423], [-16.012, 1.519, 16.156], [-13.22, 2.879, 16.64], [-19.28, -1.875, 16.236], [-16.71, -1.25, 16.331], [-14.11, -0.485, 16.685], [-11.457, 0.535, 16.861], [-17.437, -4.223, 16.564], [-20.778, 2.648, 16.673], [-17.98, 3.61, 16.579], [-15.411, 4.746, 16.441], [-20.562, 0.996, 18.887], [-17.842, 1.985, 18.887], [-15.123, 2.974, 18.887], [-21.303, -1.971, 18.887], [-18.584, -0.982, 18.887], [-15.865, 0.007, 18.887], [-13.145, 0.996, 18.887], [-19.326, -3.948, 18.887], [-16.606, -2.959, 18.887], [-13.887, -1.971, 18.887], [-17.101, 4.951, 18.887], [-23.281, 0.007, 18.887], [-21.715, -0.322, 21.2], [-18.996, 0.666, 21.2], [-16.277, 1.655, 21.2], [-13.557, 2.644, 21.2], [-19.738, -2.3, 21.2], [-17.018, -1.311, 21.2], [-14.299, -0.322, 21.2], [-11.58, 0.666, 21.2], [-17.76, -4.278, 21.2], [-20.974, 2.644, 21.2], [-18.254, 3.633, 21.2], [-15.535, 4.622, 21.2]]}, "notes_on_the_results": {"warnings": ["The first layer's atoms have moved sideways against one another by 0.8 Å in rms, so that layer has turned or rearranged under the rest of the film, and the results are for that structure. In PET-MAD this placing takes 1.19 J/m² to part, against a median of 1.19 for all 16."]}, "run_times": ["search of a film's placings with PET-MAD (128 atoms): 96 s on 16 vCPUs (AMD EPYC).", "r²SCAN+rVV10 relaxation of a slab, 6 runs (48 to 128 atoms): 29 to 952 s each on 16 vCPUs (AMD EPYC).", "r²SCAN+rVV10 levels of a slab (128 atoms): 92 s on 16 vCPUs (Intel Xeon)."]}